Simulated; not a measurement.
{"formula": "Pd3PtSn", "space_group": "Pnma", "property": "Bader charges", "method": {"name": "r²SCAN, with Bader's analysis of the density", "program": "our DFT code", "known_error": "In our tests on over 100 crystals, our DFT code's and VASP's mean charges of an element differed by 0.01 e in the median, and by about 0.3 e at most, in perchlorates, where our DFT code's match a calculation with all the electrons."}, "notes": ["Sites are numbered by element in the order of the structure's list, and are given only where an element's atoms differ by 0.05 e or more.", "A Bader charge is not an oxidation state: in a salt it's usually smaller, and in an alloy it also counts how the atoms share the space.", "Our own script averages the atoms' charges, and gives any maximum of the density on a bond between two like atoms of a non-metal or metalloid to those atoms.", "Electrons between the atoms, as in an electride, count as an atom's unless the density has a maximum there.", "The values leave out spin–orbit coupling."], "structure": {"cell": {"a": 5.633, "b": 4.026, "c": 13.973}, "sites": [["Pd", "4c", 0.1225, 0.25, 0.151], ["Pd", "4c", 0.1287, 0.25, 0.5522], ["Pd", "4c", 0.1321, 0.25, 0.7514], ["Pt", "4c", 0.1258, 0.25, 0.9509], ["Sn", "4c", 0.1246, 0.25, 0.3531]], "relaxed_in": "r²SCAN", "starting_structure": "a calculated one from the Alexandria database"}, "values": {"mean_charges_e": {"Pd": -0.18, "Pt": -0.4, "Sn": 0.96}, "charges_of_unlike_sites_e": {"Pd1": -0.17, "Pd2": -0.15, "Pd3": -0.24}, "mean_basin_volumes_Å3": {"Pd": 15.5, "Pt": 17.6, "Sn": 15.0}}, "ground_state": {"method": "r²SCAN", "program": "our DFT code", "energy_above_hull_meV_per_atom": 15, "magnetic_order": "none"}, "run_times": {"this_property": ["Our DFT code, r²SCAN single point with Bader charges (20 atoms, 288 k-points): 39 s on 16 vCPUs (Intel Xeon)."]}}